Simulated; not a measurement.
{"formula": "Na2MgPo2", "space_group": "Ibam", "property": "effective masses", "method": {"name": "r²SCAN+rVV10 without spin–orbit coupling or phonons, as the bare bands' conductivity masses, averaged over each edge's carriers at 300 K", "program": "Our DFT code and BoltzTraP2 26.3.1"}, "notes": ["A carrier's mass is the harmonic mean over directions.", "The distance to the next band is the least at one k-point, among the states within 0.1 eV of the edge.", "Spin–orbit coupling on its heavy atoms can change the masses markedly.", "The remaining notes are on the crystal's structure and ground state.", "Nearly all the compounds of Po from which the hull is built are copies of like elements' compounds, so a missing competing phase is likelier than usual.", "Without spin–orbit coupling, the gap in r²SCAN+rVV10 of a compound of Pb, Bi or Po can be far wider than the real one, as it is in PbTe and Bi₂Te₃.", "With spin–orbit coupling a gap in r²SCAN+rVV10 is usually too narrow, so it needn't be nearer the real one than the gap without."], "caution": "Some of these results are doubtful; see the notes after them.", "values": {"electron_mass_mₑ": 0.15, "electron_masses_by_direction_mₑ": {"along c": 0.14, "along a": 0.15, "along b": 0.15}, "electron_density_of_states_mass_mₑ": 0.14, "effective_density_of_conduction_states_at_300_K_per_cm3": 1.3e+18, "conduction_bottom_at": "Γ", "distance_to_the_next_conduction_band_eV": 0.77, "hole_mass_mₑ": 0.86, "hole_masses_by_direction_mₑ": {"along c": 0.55, "along b": 0.78, "along a": 2.7}, "hole_density_of_states_mass_mₑ": 2.5, "effective_density_of_valence_states_at_300_K_per_cm3": 1e+20, "valence_top_at": "Γ", "distance_to_the_next_valence_band_eV": 0.04}, "structure": {"cell": {"a": 7.615, "b": 12.732, "c": 6.727}, "sites": [["Na", "8j", 0.1488, 0.3696, 0], ["Mg", "4a", 0, 0, 0.25], ["Po", "8j", 0.2273, 0.1231, 0]], "relaxed_in": "r²SCAN+rVV10", "starting_structure": "a guess, made by putting other elements into another crystal's structure, with its cell estimated from like compounds, by learned potentials and a fit to DFT's volumes"}, "ground_state": {"method": "r²SCAN+rVV10", "program": "our DFT code", "energy_above_hull_meV_per_atom": 0, "magnetic_order": "none"}, "repeats": [{"of": "a calculation of effective masses", "report": ["Carrier masses, on the structure that our DFT code relaxed, by BoltzTraP2 on VASP's bands in r²SCAN+rVV10 without spin–orbit coupling, whose gap is 1.70 eV. They are averaged over the carriers in all of a band edge's valleys at 300 K, with one relaxation time.", "Electrons, whose edge lies at Γ: 0.14 mₑ along c, 0.15 along a and 0.15 along b, with a harmonic mean of 0.15. Their density-of-states mass, with all bands and valleys, is 0.14 mₑ. At the edge's own wavevector, the next band lies 0.85 eV higher. Among the states within 0.1 eV of the edge, that vertical distance falls to about 0.78 eV.", "Holes, whose edge lies at Γ: 0.55 mₑ along c, 0.78 along b and 2.69 along a, with a harmonic mean of 0.87. Their density-of-states mass, with all bands and valleys, is 2.43 mₑ. At the edge's own wavevector, the next band lies 0.12 eV lower. Among the states within 0.1 eV of the edge, that vertical distance falls to about 0.04 eV.", "Each run chooses its own uniform k-mesh, which here has 180 points, so part of any difference from another run may be the mesh's."], "run_times": {"this_calculation": ["BoltzTraP2, band interpolation and Boltzmann transport (10 atoms, 4 bands, 736 irreducible k-points): 23 s on 4 vCPUs (Intel Xeon)."]}}], "notes_on_the_results": {"on_the_method": {"known_error": "Spin–orbit coupling takes much of this crystal's gap, so these masses can be far off, which our tests don't cover."}}, "run_times": {"this_property": ["Our DFT code, r²SCAN+rVV10 single point with band energies (10 atoms, 32 k-points, bands at 38 k-points): 34 s on 4 vCPUs (Intel Xeon).", "Our DFT code, r²SCAN+rVV10 single point with band energies, 5 runs (10 atoms, 32 k-points): from 27 s (bands at 217 k-points) to 48 s (bands at 320 k-points) on 16 vCPUs (Intel Xeon), summing to 3.0 min.", "BoltzTraP2, band interpolation and Boltzmann transport (10 atoms, 4 bands, 736 irreducible k-points): 18 s on 4 vCPUs (AMD EPYC).", "Together these used 51 vCPU-minutes."]}}